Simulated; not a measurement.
{"series": "Ions by the loss of X from PF2X, in the gas", "what_changes": "the ligand X", "about": "These values are gathered from the members' own records, and the series may have further members that aren't given here. A pair of members is compared in the methods that have both. The methods disagree on it if two put it in opposite orders, each by more than any stated margin, and it's otherwise too close to tell if one is within that margin. Signs are counted likewise. A percentage is null where the mean size is within the margin. Agreement between methods doesn't show that they're right.", "quantities": [{"quantity": "the threshold at 0 K of dissociative attachment, with the electron on what is lost, in eV", "methods_and_checks": ["A threshold is the least energy that an electron has to bring for the parts at rest, with no barrier or resonance calculated, and a negative one means that the step gives out energy. Single points in PySCF, in a triple-zeta basis with diffuse functions (quadruple zeta for CCSD(T)), on ωB97X-D3(BJ) structures, with a shared spin–orbit shift and, unless the value is vertical, zero-point energy. A member may never have been made. Each ion has the lowest form that any start reached. Other isomers weren't searched for, and may lie lower. Thresholds of attachment aren't checked against measurements."], "members": [{"member": "e⁻ + PHF2 → PF2 + H⁻ (X = H)", "ωB97M-V": 2.39, "PBE0-D3(BJ)": 2.41, "r²SCAN-D4": 2.32, "B2GP-PLYP-D3(BJ)": 2.55, "CCSD(T)": 2.46}, {"member": "e⁻ + PF3 → PF2 + F⁻ (X = F)", "ωB97M-V": 2.32, "PBE0-D3(BJ)": 2.2, "r²SCAN-D4": 2.23, "B2GP-PLYP-D3(BJ)": 2.17, "CCSD(T)": 2.3}, {"member": "e⁻ + PF2Cl → PF2 + Cl⁻ (X = Cl)", "ωB97M-V": 0.16, "PBE0-D3(BJ)": 0.13, "r²SCAN-D4": 0.11, "B2GP-PLYP-D3(BJ)": 0.07, "CCSD(T)": 0.14}, {"member": "e⁻ + PF2Br → PF2 + Br⁻ (X = Br)", "ωB97M-V": -0.28, "PBE0-D3(BJ)": -0.29, "r²SCAN-D4": -0.3, "B2GP-PLYP-D3(BJ)": -0.35, "CCSD(T)": -0.33}], "agreement": {"margin": 0.05, "all methods": {"on_each_member's_sign": {"agree": 4, "disagree": 0}, "on_each_pair's_order": {"agree": 6, "disagree": 0}}, "PBE0-D3(BJ) against ωB97M-V": {"on_each_member's_sign": {"agree": 4, "disagree": 0}, "on_each_pair's_order": {"agree": 6, "disagree": 0}, "mean_difference": -0.035, "mean_absolute_difference_as_percent_of_the_mean_size": 3.5, "mean_absolute_difference_in_changes_between_members_as_percent_of_their_mean_size": 4.3}, "r²SCAN-D4 against ωB97M-V": {"on_each_member's_sign": {"agree": 4, "disagree": 0}, "on_each_pair's_order": {"agree": 6, "disagree": 0}, "mean_difference": -0.0575, "mean_absolute_difference_as_percent_of_the_mean_size": 4.5, "mean_absolute_difference_in_changes_between_members_as_percent_of_their_mean_size": 2.3}, "B2GP-PLYP-D3(BJ) against ωB97M-V": {"on_each_member's_sign": {"agree": 4, "disagree": 0}, "on_each_pair's_order": {"agree": 6, "disagree": 0}, "mean_difference": -0.0375, "mean_absolute_difference_as_percent_of_the_mean_size": 9.1, "mean_absolute_difference_in_changes_between_members_as_percent_of_their_mean_size": 9.3}, "CCSD(T) against ωB97M-V": {"on_each_member's_sign": {"agree": 4, "disagree": 0}, "on_each_pair's_order": {"agree": 6, "disagree": 0}, "mean_difference": -0.005, "mean_absolute_difference_as_percent_of_the_mean_size": 3.1, "mean_absolute_difference_in_changes_between_members_as_percent_of_their_mean_size": 3.5}}}, {"quantity": "the threshold at 0 K of dissociative ionisation, in eV", "methods_and_checks": ["A threshold is the least energy that an electron has to bring for the parts at rest, with no barrier or resonance calculated, and a negative one means that the step gives out energy. Single points in PySCF, in a triple-zeta basis with diffuse functions (quadruple zeta for CCSD(T)), on ωB97X-D3(BJ) structures, with a shared spin–orbit shift and, unless the value is vertical, zero-point energy. A member may never have been made. Each ion has the lowest form that any start reached. Other isomers weren't searched for, and may lie lower. The check that follows covers only the members that are marked as within it. On 16 measured thresholds of dissociative ionisation (of halomethanes, three hydrides and three carbonyls), ωB97M-V is off by a mean of 0.25 eV (2.1%), which passes the limit of 3% that was set beforehand, as do its trends."], "members": [{"member": "e⁻ + PHF2 → PF2⁺ + H + 2 e⁻ (X = H)", "ωB97M-V": 11.88, "PBE0-D3(BJ)": 12.02, "r²SCAN-D4": 12.03, "B2GP-PLYP-D3(BJ)": 11.93, "CCSD(T)": 12.0}, {"member": "e⁻ + PF3 → PF2⁺ + F + 2 e⁻ (X = F)", "ωB97M-V": 14.38, "PBE0-D3(BJ)": 14.45, "r²SCAN-D4": 14.55, "B2GP-PLYP-D3(BJ)": 14.4, "CCSD(T)": 14.46}, {"member": "e⁻ + PF2Cl → PF2⁺ + Cl + 2 e⁻ (X = Cl)", "ωB97M-V": 12.48, "PBE0-D3(BJ)": 12.67, "r²SCAN-D4": 12.71, "B2GP-PLYP-D3(BJ)": 12.45, "CCSD(T)": 12.48}, {"member": "e⁻ + PF2Br → PF2⁺ + Br + 2 e⁻ (X = Br)", "ωB97M-V": 11.68, "PBE0-D3(BJ)": 12.0, "r²SCAN-D4": 12.05, "B2GP-PLYP-D3(BJ)": 11.76, "CCSD(T)": 11.75}], "agreement": {"margin": 0.05, "all methods": {"on_each_member's_sign": {"agree": 4, "disagree": 0}, "on_each_pair's_order": {"agree": 5, "disagree": 0, "too_close_to_tell": 1}}, "PBE0-D3(BJ) against ωB97M-V": {"on_each_member's_sign": {"agree": 4, "disagree": 0}, "on_each_pair's_order": {"agree": 5, "disagree": 0, "too_close_to_tell": 1}, "mean_difference": 0.18, "mean_absolute_difference_as_percent_of_the_mean_size": 1.4, "mean_absolute_difference_in_changes_between_members_as_percent_of_their_mean_size": 9.2}, "r²SCAN-D4 against ωB97M-V": {"on_each_member's_sign": {"agree": 4, "disagree": 0}, "on_each_pair's_order": {"agree": 5, "disagree": 0, "too_close_to_tell": 1}, "mean_difference": 0.23, "mean_absolute_difference_as_percent_of_the_mean_size": 1.8, "mean_absolute_difference_in_changes_between_members_as_percent_of_their_mean_size": 8.3}, "B2GP-PLYP-D3(BJ) against ωB97M-V": {"on_each_member's_sign": {"agree": 4, "disagree": 0}, "on_each_pair's_order": {"agree": 6, "disagree": 0}, "mean_difference": 0.03, "mean_absolute_difference_as_percent_of_the_mean_size": 0.4, "mean_absolute_difference_in_changes_between_members_as_percent_of_their_mean_size": 4.1}, "CCSD(T) against ωB97M-V": {"on_each_member's_sign": {"agree": 4, "disagree": 0}, "on_each_pair's_order": {"agree": 6, "disagree": 0}, "mean_difference": 0.0675, "mean_absolute_difference_as_percent_of_the_mean_size": 0.5, "mean_absolute_difference_in_changes_between_members_as_percent_of_their_mean_size": 4.3}}}, {"quantity": "the threshold at 0 K of dissociative attachment, with the electron on what remains, in eV", "methods_and_checks": ["A threshold is the least energy that an electron has to bring for the parts at rest, with no barrier or resonance calculated, and a negative one means that the step gives out energy. Single points in PySCF, in a triple-zeta basis with diffuse functions (quadruple zeta for CCSD(T)), on ωB97X-D3(BJ) structures, with a shared spin–orbit shift and, unless the value is vertical, zero-point energy. A member may never have been made. Each ion has the lowest form that any start reached. Other isomers weren't searched for, and may lie lower. Thresholds of attachment aren't checked against measurements."], "members": [{"member": "e⁻ + PHF2 → PF2⁻ + H (X = H)", "ωB97M-V": 2.39, "PBE0-D3(BJ)": 2.36, "r²SCAN-D4": 2.42, "B2GP-PLYP-D3(BJ)": 2.41, "CCSD(T)": 2.44}, {"member": "e⁻ + PF3 → PF2⁻ + F (X = F)", "ωB97M-V": 4.89, "PBE0-D3(BJ)": 4.79, "r²SCAN-D4": 4.93, "B2GP-PLYP-D3(BJ)": 4.88, "CCSD(T)": 4.91}, {"member": "e⁻ + PF2Cl → PF2⁻ + Cl (X = Cl)", "ωB97M-V": 2.98, "PBE0-D3(BJ)": 3.02, "r²SCAN-D4": 3.1, "B2GP-PLYP-D3(BJ)": 2.93, "CCSD(T)": 2.92}, {"member": "e⁻ + PF2Br → PF2⁻ + Br (X = Br)", "ωB97M-V": 2.19, "PBE0-D3(BJ)": 2.34, "r²SCAN-D4": 2.44, "B2GP-PLYP-D3(BJ)": 2.24, "CCSD(T)": 2.19}], "agreement": {"margin": 0.05, "all methods": {"on_each_member's_sign": {"agree": 4, "disagree": 0}, "on_each_pair's_order": {"agree": 5, "disagree": 0, "too_close_to_tell": 1}}, "PBE0-D3(BJ) against ωB97M-V": {"on_each_member's_sign": {"agree": 4, "disagree": 0}, "on_each_pair's_order": {"agree": 5, "disagree": 0, "too_close_to_tell": 1}, "mean_difference": 0.015, "mean_absolute_difference_as_percent_of_the_mean_size": 2.6, "mean_absolute_difference_in_changes_between_members_as_percent_of_their_mean_size": 9.4}, "r²SCAN-D4 against ωB97M-V": {"on_each_member's_sign": {"agree": 4, "disagree": 0}, "on_each_pair's_order": {"agree": 5, "disagree": 0, "too_close_to_tell": 1}, "mean_difference": 0.11, "mean_absolute_difference_as_percent_of_the_mean_size": 3.5, "mean_absolute_difference_in_changes_between_members_as_percent_of_their_mean_size": 8.5}, "B2GP-PLYP-D3(BJ) against ωB97M-V": {"on_each_member's_sign": {"agree": 4, "disagree": 0}, "on_each_pair's_order": {"agree": 6, "disagree": 0}, "mean_difference": 0.0025, "mean_absolute_difference_as_percent_of_the_mean_size": 1.0, "mean_absolute_difference_in_changes_between_members_as_percent_of_their_mean_size": 3.8}, "CCSD(T) against ωB97M-V": {"on_each_member's_sign": {"agree": 4, "disagree": 0}, "on_each_pair's_order": {"agree": 6, "disagree": 0}, "mean_difference": 0.0025, "mean_absolute_difference_as_percent_of_the_mean_size": 1.0, "mean_absolute_difference_in_changes_between_members_as_percent_of_their_mean_size": 4.0}}}]}